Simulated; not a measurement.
{"title": "Selective deposition: binding and first reactions of Hf(NEtMe)₄ [tetrakis(ethylmethylamido)hafnium] on amorphous Al₂O₃ with 7.2 OH per nm²", "notation": "A star marks what is bound to the surface. NEtMe is ethylmethylamido.", "series": [{"series": "Selective deposition: Hf(NEtMe)₄ [tetrakis(ethylmethylamido)hafnium] on each surface", "what_changes": "the surface"}, {"series": "Selective deposition: each precursor on amorphous Al₂O₃ with 7.2 OH per nm²", "what_changes": "the precursor"}], "method": {"slab": "The slab was cut from a glass that the learned potential PET-MAD-S 1.6 quenched from the melt, and that r²SCAN+rVV10 relaxed to zero stress. Its lower part is held, and carries three split water molecules. That potential placed the water, and annealed the slab, and r²SCAN+rVV10 then chose among several forms. The cell holds 2 copies of that patch, and the counts and areas in its description are for one. For this record DFT relaxed all but the 104 held atoms of the slab's 222 (Al₇₂H₂₈O₁₂₂), in a periodic cell of 14.95 by 14.84 Å at 92° (2.22 nm²) that is 35 Å high.", "dft": "Plane-wave PAW DFT, with a cutoff of 540 eV (around which the plane waves fade out), the Γ point alone, Gaussian smearing of 0.01 eV and a dipole correction. Each gas is one molecule in a box, at the same cutoff. Structures were converged on r²SCAN+rVV10's own forces, to 0.03 eV/Å unless a doubt says otherwise, by our optimiser, in which a learned potential only chooses the next point. Each energy is then a single point with a search for lower electronic states, magnetic ones included. The values in HSE06-D3(BJ), optB88-vdW, rev-vdW-DF2 and ωB97M-V are such single points on r²SCAN+rVV10's structures, and not those methods' own minima or saddles.", "search_for_poses": "Poses of the whole molecule were proposed by the learned potential PET-MAD-S 1.6.0 and another learned potential, from 240 starts and by brief heating. DFT relaxed 7 of the lowest. The bound state is the lowest that stayed whole, of those and of the reactions' own starts, and a lower one may exist.", "search_for_reactions": "The sorts of reaction were chosen by rule, from the molecule's groups and the face's sites. Each was searched with the potential PET-MAD (PET-MAD-S 1.6, learned from r²SCAN without spin), with D3(BJ) added, from many docked starts at a few sites of each kind and from the lowest poses, by climbing from half-made bonds and by driving them. A second search with a learned potential proposed further paths. DFT followed the likeliest paths of the likeliest sorts, going by their tops and by how firmly their products are held. A product is its own path's, and a lower one may lie at another site. A saddle has a negative curvature in DFT, and was followed down on both sides. No barrier was searched for between the gas, the bound state and a path's own start. A lower path, or another reaction altogether, may exist.", "warnings": "The optimiser's points go through the program's interface for dynamics, which can warn of a trajectory's energy whenever the search jumps to an unrelated structure. A real change of electronic state at a given structure shows against its single point, and is then listed as a doubt.", "states": "All of these are r²SCAN+rVV10's, unless a key names another method. An atom's number is its place in the cell, and a bonded neighbour is any atom within about 1.3 times the sum of the covalent radii, which at a saddle can be a mere contact. Energies count from the surface before the step, with any arriving gas far away. An imaginary wavenumber is from DFT's curvature along a direction that the optimiser's model gave, so its size is a lower limit. A slab's gap and edges are those of the whole thin slab at its k-points, surface states and underside included, so they aren't the material's own. Where a molecule has no bound empty level, its LUMO is a state of its box. The dipole is the whole cell's, and is positive where its positive end is on top. Positions are those of the molecule and the atoms that hold it, with the vacuum along +z."}, "known_errors": ["This method's transition states missed our check against measurements: r²SCAN+rVV10 put 18 of 19, mostly of small molecules on silicon and metals, lower against the gas than experiments do, and was off by 0.38 eV on average (76% of their mean size, or 3.7 decades in a rate at 250 °C), and rev-vdW-DF2 by 0.30 eV (59%). A second check judged r²SCAN+rVV10's mean errors by pass marks that we fixed beforehand. Its measurements are mostly of small molecules, and its desorptions mostly of weakly bound ones, near 200 K. The 55 free-energy barriers to desorption from metals were 22% off, mostly too high, which passes, but is no better than guessing one value for all (rev-vdW-DF2 was 30% off, mostly too low, and misses). Without Au and Ag r²SCAN+rVV10's error is 32%, which would miss. The 31 on bare oxides and graphite were 18% off, which passes (rev-vdW-DF2 was 29% off, and misses). The 20 prefactors of desorption were 1.5 decades off, mostly too high, which only just passes, but is no better than guessing one value for all. The 16 free-energy barriers to a first reaction on metals were 26% off, mostly too low, which misses (rev-vdW-DF2 was 26% off, mostly too low, and misses). The 14 free-energy barriers to a layer's decomposition on metals were 51% off, mostly too high, which misses, and is no better than guessing one value for all (rev-vdW-DF2 was 50% off, and misses). The worst was four times too high, in a perfect layer that left its fragments no free site, and 3 more layers gave no value. The 10 chances that a precursor reacts at a collision were 4.2 decades off, too high in 8, which misses, and is no better than guessing one value for all (rev-vdW-DF2 was 4.0 decades off, too high in 8, and misses). About half of those references are our estimates from the dose that saturates a face, whereas the calculation is for its best site. The 12 chances that H₂ or CH₄ reacts at a collision with a metal were 1.6 decades off, too high in 12, which passes (rev-vdW-DF2 was 1.0 decades off, too high in 10, and passes). The 43 full layers' densities were 27% off, which misses. On metals the outcome was right for 42 of 43 molecules that react on heating, and 18 of 27 that leave whole, which misses. Another 5 of its slowest cases hadn't ended. No rate was checked for a precursor of Mo, Ru or Hf, on a native oxide, or for any precursor on a layer.", "In r²SCAN+rVV10, 39 bound states moved by 0.02 eV on average (1% of the binding), and by 0.2 eV at most. The tops of 34 fastest reactions moved by 0.11 eV (11% of the barrier): four were lower by 0.1 to 0.5 eV, and three were higher, the worst by 0.8 and 1.2 eV. Once a slower reaction's top fell by 0.5 eV, which made it the fastest. Both searches share their potentials and their rules for sites, so they can miss the same path.", "Outside the rates, energies are electronic ones, extrapolated to no smearing, with no zero-point, thermal or entropy terms and no spin–orbit coupling. They hold for this slab and coverage, and the slab's size wasn't varied for this case.", "The face is one ideal slab, without steps, defects or impurities other than any that its description names, and it carries one such molecule in each cell.", "These are calculated steps on ideal slabs, and no forecast of whether or where a film grows, even where the methods agree. A rule that we built on such steps called 22 of 50 published cases of selective deposition rightly (44%), where always saying “no selectivity” gets 25.", "The Al₂O₃ slab isn't in its lowest form. The values here count from the slab as it was prepared, unless they say otherwise."], "doubts": ["This is one patch of 1.1 nm² of one glass, whose sites differ from each other and from other patches'."], "binding": {"value": {"quantity": "adsorption energy, which is negative where it binds. With its sign turned it's the barrier to desorption, if none lies in the way of adsorption", "eV": {"r²SCAN+rVV10": -1.91, "HSE06-D3(BJ)": -1.91, "optB88-vdW": -2.0, "rev-vdW-DF2": -1.59, "ωB97M-V": -2.08}, "agreement": "The slab's 5 methods with dispersion agree on the sign, and span 0.49 eV, or 26% of r²SCAN+rVV10's value."}, "held_by": "1 bond between its N and the face's Al, 1 bond between its Hf and the face's O and 2 hydrogen bonds between its N and the face's H", "shortest_distances_Å": {"its N to the face's Al": 1.96, "its Hf to the face's O": 2.57, "its N to the face's H": 2.11}, "its_most_stretched_bond": "Hf–N, by 11%", "states": {"the surface alone": {"bonded_neighbours_Å": {"O141": "H203 0.98, Al177 1.85, Al175 1.87", "Al177": "O179 1.82, O161 1.85, O141 1.85, O111 1.88, O155 1.93"}, "bader_charges_e": {"O141": -1.51, "Al177": 2.59}, "gap_eV": {"r²SCAN+rVV10": 4.59, "HSE06-D3(BJ)": 5.68}, "band_edges_from_the_vacuum_eV": {"r²SCAN+rVV10": {"highest_filled": -6.72, "lowest_empty": -2.13}, "HSE06-D3(BJ)": {"highest_filled": -7.6, "lowest_empty": -1.92}}, "dipole_e_Å": -0.48}, "the free molecule": {"bonded_neighbours_Å": {"Hf223": "N238 2.03, N226 2.04, N262 2.05, N250 2.05", "N262": "C261 1.45, C263 1.45, Hf223 2.05"}, "bader_charges_e": {"Hf223": 2.41, "N262": -1.27}, "homo_lumo_gap_eV": {"r²SCAN+rVV10": 4.32, "HSE06-D3(BJ)": 4.78}}, "the bound molecule": {"bonded_neighbours_Å": {"O141": "H203 1.00, Al175 1.91, Al177 1.96, Hf223 2.57", "Al177": "O179 1.82, O161 1.88, O141 1.96, O155 1.97, O111 2.30, N262 1.96", "Hf223": "N238 2.02, N250 2.03, N226 2.07, N262 2.28, O141 2.57", "N262": "C263 1.48, C261 1.49, Al177 1.96, Hf223 2.28"}, "bader_charges_e": {"O141": -1.52, "Al177": 2.58, "Hf223": 2.45, "N262": -1.39, "sum over the atoms from the gas": 0.04}, "gap_eV": {"r²SCAN+rVV10": 3.3, "HSE06-D3(BJ)": 4.14}, "dipole_e_Å": 0.11}}, "vibrations": {"method": "r²SCAN+rVV10, harmonic, with imaginary wavenumbers written as negative", "moving_atoms": "C12H34HfN4O", "zero_point_energy_less_the_reactants_eV": 0.18, "wavenumbers_per_cm": [3556, 3128, 3118, 3114, 3106, 3102, 3100, 3098, 3097, 3093, 3082, 3080, 3074, 3045, 3045, 3037, 3033, 3027, 3022, 3020, 3019, 3019, 3010, 3003, 2993, 2986, 2986, 2966, 2949, 2945, 2933, 2922, 2918, 2906, 1531, 1527, 1521, 1515, 1513, 1503, 1501, 1499, 1495, 1488, 1487, 1485, 1484, 1482, 1478, 1476, 1474, 1472, 1468, 1462, 1452, 1450, 1445, 1438, 1395, 1390, 1388, 1384, 1377, 1377, 1367, 1364, 1353, 1340, 1335, 1327, 1238, 1235, 1230, 1210, 1206, 1160, 1159, 1155, 1152, 1135, 1133, 1130, 1127, 1110, 1103, 1099, 1097, 1081, 1073, 1071, 1070, 1061, 1006, 996, 986, 970, 898, 883, 877, 840, 839, 812, 797, 793, 790, 595, 584, 576, 562, 555, 486, 462, 458, 445, 436, 432, 373, 346, 329, 319, 316, 313, 301, 298, 284, 273, 267, 258, 253, 249, 243, 232, 228, 219, 203, 195, 186, 179, 164, 156, 146, 140, 133, 113, 105, 100, 92, 80, 76, 70, 65, 60, 53, 45, 32, 24]}, "positions_Å": "O111 5.03 11.94 13.53; O141 5.36 11.08 16.06; O155 7.34 12.62 14.88; O161 5.92 14.68 14.89; Al175 4.84 10.27 14.41; Al177 5.51 12.96 15.54; O179 3.71 13.18 15.45; H203 6.23 10.63 16.29; Hf223 4.77 11.61 18.51; C224 0.59 11.22 19.60; C225 2.02 10.71 19.73; N226 2.85 10.82 18.52; C227 2.38 9.90 17.51; H228 0.57 12.29 19.39; H229 0.05 10.72 18.79; H230 0.05 11.04 20.53; H231 1.98 9.64 20.01; H232 2.52 11.22 20.55; H233 3.11 9.80 16.71; H234 2.21 8.90 17.95; H235 1.43 10.21 17.05; C236 4.74 11.61 22.50; C237 5.35 12.55 21.46; N238 4.57 12.64 20.23; C239 3.46 13.58 20.35; H240 4.69 10.60 22.10; H241 3.73 11.92 22.77; H242 5.34 11.61 23.41; H243 5.46 13.56 21.89; H244 6.36 12.21 21.22; H245 2.79 13.32 21.18; H246 2.84 13.59 19.44; H247 3.82 14.60 20.52; C248 4.84 8.12 20.27; C249 5.41 8.71 18.99; N250 5.94 10.07 19.12; C251 7.18 10.10 19.88; H252 4.02 8.74 20.64; H253 5.60 8.04 21.05; H254 4.45 7.12 20.08; H255 6.20 8.04 18.61; H256 4.63 8.71 18.22; H257 7.68 11.07 19.76; H258 7.89 9.33 19.53; H259 7.03 9.93 20.95; C260 6.03 15.33 19.05; C261 5.36 14.71 17.83; N262 5.81 13.34 17.44; C263 7.22 13.10 17.80; H264 5.53 16.27 19.28; H265 7.08 15.57 18.85; H266 5.98 14.68 19.92; H267 5.51 15.38 16.98; H268 4.28 14.65 18.01; H269 7.91 13.82 17.33; H270 7.38 13.17 18.89; H271 7.54 12.11 17.46"}, "reactions": [{"sort": "exchange of its NEtMe with the face's O–H", "equation": "O–H* + Hf(NEtMe)₄ → O–Hf(NEtMe)₃* + HNEtMe", "reacting_bonds": {"where_the_path's_search_began": "at an OH bonded to one Al, with the proton of a neighbour, an OH bonded to two Al", "bonds_to_form": ["H201–N238", "Hf223–O211"], "bonds_to_break": ["O199–H201"], "bonds_free_to_break_or_stay": ["Hf223–N238"]}, "outcome": "No barrier was found along this path. DFT followed it downhill to the reacted state. It starts 0.26 eV below the reactants apart, with the gas's nearest atom 2.6 Å from one of the surface's.", "values": [{"quantity": "reaction energy with all the products on the surface, from the reactants apart", "eV": {"r²SCAN+rVV10": -1.98, "HSE06-D3(BJ)": -2.04, "optB88-vdW": -2.07, "rev-vdW-DF2": -1.71, "ωB97M-V": -2.04}, "agreement": "The slab's 5 methods with dispersion agree on the sign, and span 0.36 eV, or 18% of r²SCAN+rVV10's value."}, {"quantity": "reaction energy with the by-product in the gas, from the reactants apart", "eV": {"r²SCAN+rVV10": -1.87, "HSE06-D3(BJ)": -1.99, "optB88-vdW": -1.89, "rev-vdW-DF2": -1.66, "ωB97M-V": -1.92}, "agreement": "The slab's 5 methods with dispersion agree on the sign, and span 0.33 eV, or 18% of r²SCAN+rVV10's value."}, {"quantity": "desorption energy of the by-product, which includes the surface's relaxation afterwards, with no barrier searched for", "eV": {"r²SCAN+rVV10": 0.11, "HSE06-D3(BJ)": 0.05, "optB88-vdW": 0.17, "rev-vdW-DF2": 0.05, "ωB97M-V": 0.12}, "agreement": "The slab's 5 methods with dispersion agree on the sign, and span 0.12 eV, or 109% of r²SCAN+rVV10's value."}], "states": [{"state": "the path's start", "is": "no minimum, but the point from which DFT's free relaxation began, as the potential's search placed it", "energy_eV": -0.26, "lengths_Å": {"H201–N238": 3.24, "Hf223–O211": 4.23, "O199–H201": 0.96, "Hf223–N238": 2.06}}, {"state": "the path's end", "is": "a minimum", "energy_eV": -1.98, "lengths_Å": {"H201–N238": 1.06, "Hf223–O211": 2.19, "O199–H201": 1.61, "Hf223–N238": 2.33}, "bonded_neighbours_Å": {"O199": "Al149 1.76, Al168 1.76", "H201": "N238 1.06", "O211": "H214 0.96, Al149 1.81, Hf223 2.19", "Hf223": "N226 2.05, N262 2.05, N250 2.06, N238 2.33, O211 2.19, C227 2.85", "N238": "H201 1.06, C239 1.48, C237 1.48, Hf223 2.33"}, "bader_charges_e": {"O199": -1.65, "H201": 0.49, "O211": -1.4, "Hf223": 2.48, "N238": -1.19}, "gap_eV": {"r²SCAN+rVV10": 3.13, "HSE06-D3(BJ)": 3.95}, "dipole_e_Å": 0.11}, {"state": "the surface after the step", "is": "a minimum", "lengths_Å": {"Hf223–O211": 2.29}, "bonded_neighbours_Å": {"O199": "Al168 1.81, Al149 1.85, Hf223 2.10", "O211": "H214 0.96, Al149 1.79, Hf223 2.29", "Hf223": "N226 2.02, N262 2.06, N250 2.07, O199 2.10, O211 2.29"}, "bader_charges_e": {"O199": -1.6, "O211": -1.41, "Hf223": 2.5}, "gap_eV": {"r²SCAN+rVV10": 2.68, "HSE06-D3(BJ)": 3.5}, "band_edges_from_the_vacuum_eV": {"r²SCAN+rVV10": {"highest_filled": -4.69, "lowest_empty": -2.01}, "HSE06-D3(BJ)": {"highest_filled": -5.31, "lowest_empty": -1.8}}, "dipole_e_Å": -0.33, "other_bonds_since_the_reactants": "O199–Hf223 formed"}, {"state": "the leaving gas", "is": "a molecule of C₃H₉N", "lengths_Å": {"H201–N238": 1.01}, "bonded_neighbours_Å": {"H201": "N238 1.01", "N238": "H201 1.01, C239 1.45, C237 1.45"}, "bader_charges_e": {"H201": 0.33, "N238": -1.03}, "homo_lumo_gap_eV": {"r²SCAN+rVV10": 5.15, "HSE06-D3(BJ)": 5.6}}], "positions_Å": {"the surface after the step": "Al149 2.67 -0.79 15.73; Al168 1.56 1.65 15.69; O199 2.97 0.86 16.51; O211 2.14 -1.36 17.34; H214 2.34 -2.26 17.61; Hf223 2.97 0.39 18.55; C224 5.17 3.99 17.94; C225 5.31 2.47 18.05; N226 4.31 1.86 18.91; C227 4.44 2.24 20.31; H228 4.15 4.26 17.67; H229 5.40 4.49 18.87; H230 5.86 4.38 17.19; H231 6.32 2.22 18.41; H232 5.21 2.03 17.05; H233 3.80 1.61 20.94; H234 5.47 2.11 20.67; H235 4.15 3.28 20.49; C248 6.20 -1.50 18.51; C249 5.44 -1.06 19.76; N250 3.99 -1.08 19.59; C251 3.43 -2.39 19.86; H252 6.04 -0.77 17.71; H253 5.86 -2.48 18.16; H254 7.28 -1.57 18.69; H255 5.72 -1.72 20.60; H256 5.76 -0.05 20.03; H257 2.34 -2.37 19.81; H258 3.69 -2.74 20.87; H259 3.78 -3.17 19.15; C260 0.08 -0.47 21.15; C261 0.13 0.01 19.70; N262 1.19 0.97 19.41; C263 0.98 2.25 20.08; H264 -0.68 -1.24 21.27; H265 -0.16 0.35 21.83; H266 1.04 -0.88 21.45; H267 -0.84 0.44 19.43; H268 0.27 -0.85 19.04; H269 1.06 2.19 21.17; H270 -0.02 2.65 19.85; H271 1.72 2.98 19.73"}}, {"sort": "a reaction in which the face's O–H bond parts", "equation": "Hf(NEtMe)₄ → HfC₁₂H₃₂N₄(H)*, with what it took from the face in brackets", "reacting_bonds": {"where_the_path's_search_began": "as in a pose that reacted while it was relaxed", "bonds_to_form": ["N250–H221"], "bonds_to_break": ["O169–H221"]}, "outcome": "No barrier was found along this path. DFT followed it downhill to the reacted state. It starts 0.24 eV below the reactants apart, with the gas's nearest atom 2.8 Å from one of the surface's.", "values": [{"quantity": "reaction energy with all the products on the surface, from the reactants apart", "eV": {"r²SCAN+rVV10": -2.46, "HSE06-D3(BJ)": -2.5, "optB88-vdW": -2.61, "rev-vdW-DF2": -2.17, "ωB97M-V": -2.58}, "agreement": "The slab's 5 methods with dispersion agree on the sign, and span 0.44 eV, or 18% of r²SCAN+rVV10's value."}], "states": [{"state": "the path's end", "is": "a minimum", "energy_eV": -2.46, "lengths_Å": {"N250–H221": 1.04, "O169–H221": 1.85}, "bonded_neighbours_Å": {"O169": "Al166 1.73, Al145 1.76", "H221": "N250 1.04", "N250": "H221 1.04, C251 1.48, C249 1.48, Hf223 2.36"}, "bader_charges_e": {"O169": -1.67, "H221": 0.44, "N250": -1.15, "sum over the atoms from the gas": 0.34}, "gap_eV": {"r²SCAN+rVV10": 2.99, "HSE06-D3(BJ)": 3.83}, "dipole_e_Å": 0.2, "other_bonds_since_the_reactants": "O217–Hf223 formed, and O148–Al166 parted"}]}, {"sort": "scission of its Hf–NEtMe bond", "equation": "Hf(NEtMe)₄ → Hf(NEtMe)₃* + NEtMe*", "reacting_bonds": {"where_the_path's_search_began": "with the molecule's Hf brought to an OH bonded to two Al, and its N to an Al atom bonded to five O, across the bond between those", "bonds_to_form": ["Hf223–O142", "N226–Al178"], "bonds_to_break": ["Hf223–N226"], "bonds_free_to_break_or_stay": ["O142–Al178"]}, "outcome": "One saddle was found on the path. The product has a lower form, which a learned potential found and DFT relaxed, and the way to it wasn't calculated. The reaction energy is that form's.", "values": [{"quantity": "barrier, from the bound molecule to the highest saddle", "eV": {"r²SCAN+rVV10": 1.24, "HSE06-D3(BJ)": 1.24, "optB88-vdW": 1.07, "rev-vdW-DF2": 1.1, "ωB97M-V": 1.32}, "agreement": "The slab's 5 methods with dispersion span 0.25 eV, or 20% of r²SCAN+rVV10's value."}, {"quantity": "energy of the highest saddle, from the reactants apart", "eV": {"r²SCAN+rVV10": -0.67, "HSE06-D3(BJ)": -0.67, "optB88-vdW": -0.94, "rev-vdW-DF2": -0.49, "ωB97M-V": -0.76}, "agreement": "The slab's 5 methods with dispersion agree on the sign, and span 0.45 eV, or 67% of r²SCAN+rVV10's value."}, {"quantity": "reaction energy with all the products on the surface, from the reactants apart", "eV": {"r²SCAN+rVV10": -1.42, "HSE06-D3(BJ)": -1.5, "optB88-vdW": -1.71, "rev-vdW-DF2": -1.27, "ωB97M-V": -1.41}, "agreement": "The slab's 5 methods with dispersion agree on the sign, and span 0.44 eV, or 31% of r²SCAN+rVV10's value."}], "states": [{"state": "the saddle", "is": "a saddle", "energy_eV": -0.67, "lengths_Å": {"Hf223–O142": 2.17, "N226–Al178": 1.83, "Hf223–N226": 3.16, "O142–Al178": 1.81}, "angles_deg": {"N226–Hf223–O142": 60, "Al178–O142–Hf223": 118, "Hf223–N226–Al178": 82, "O142–Al178–N226": 100}, "imaginary_wavenumber_per_cm": 70, "bonded_neighbours_Å": {"O142": "H204 1.04, Al178 1.81, Hf223 2.17", "Al178": "O180 1.74, O142 1.81, O162 1.81, N226 1.83", "Hf223": "N238 2.04, N250 2.08, N262 2.08, O142 2.17, O206 2.47", "N226": "C227 1.46, C225 1.46, Al178 1.83"}, "bader_charges_e": {"O142": -1.5, "Al178": 2.56, "Hf223": 2.5, "N226": -1.46, "sum over the atoms from the gas": -0.03}, "gap_eV": {"r²SCAN+rVV10": 2.54, "HSE06-D3(BJ)": 3.36}, "dipole_e_Å": -0.4, "other_bonds_since_the_reactants": "O206–Hf223 formed, and O112–Al178, O142–Al176 and O156–Al178 parted"}, {"state": "the settled product", "bonded_neighbours_Å": {"O142": "Al178 1.76, Hf223 2.00", "Al178": "O180 1.76, O142 1.76, O162 1.81, N226 1.86", "Hf223": "O142 2.00, O206 2.30, N238 2.04, N250 2.06, N262 2.18", "N226": "C227 1.47, C225 1.47, Al178 1.86"}, "bader_charges_e": {"O142": -1.5, "Al178": 2.56, "Hf223": 2.52, "N226": -1.42}, "gap_eV": {"r²SCAN+rVV10": 2.68, "HSE06-D3(BJ)": 3.49}, "dipole_e_Å": -0.51}]}], "rates": {"about": "Rates are by transition-state theory, from each named method's energies on r²SCAN+rVV10's structures, with a value for each temperature. The spread is the range of the methods' logarithms. rev-vdW-DF2 and optB88-vdW are close kin, so their agreement shows little. Gases are ideal, with their translation, rigid rotation, symmetry number and spin. Calculated vibrations are r²SCAN+rVV10's harmonic ones, of the whole molecule and of the surface's light atoms that it engages. A small imaginary one counts as real, and any under 50 cm⁻¹ is raised to that. Estimated vibrations come from a rule of ours, which turns a gas's rigid motions into soft vibrations and is fitted to calculated ones, so their prefactors are only typical ones. On 919 calculated states, most of them outside that fit, it misses the free energy's thermal part by 12% on average (about 13-fold in a rate at 280 °C), and by far more with bulky ligands, so it's shifted to match a like calculated state where there is one. Every site is taken to cover 0.2 nm², to match the calculated one, to ignore its neighbours and to trap each molecule that strikes it while it's empty. Desorption follows from that by detailed balance. “At once” marks a constant over kT/h, about 10¹³ s⁻¹, where this theory fails and no spread is given. A reaction's rate is how fast an unreacted site is converted for good, if that were its only reaction. A product can fall back until its by-product leaves, or until a further step uses it up, which is assumed to take a second. Only the time that a site spends unreacted is counted, so a rate can exceed that step's. A reaction with no barrier, whose product lies below the bound molecule, is taken straight from the gas, with no wait as that molecule, so its rate is an upper limit. The rate includes the wait for a molecule, so it can't exceed the collisions, and methods that all reach that limit may still differ on the barrier. Tunnelling, other conformers and a weakly bound molecule's free gliding are left out, so the spread isn't the whole error. These are single steps on an ideal face, and not rates of growth.", "celsius": [150, 250, 350, 450], "gas_pressure_Pa": 10, "log10_collisions_with_a_site_per_second": [4.1, 4.1, 4.0, 4.0], "the_whole_molecule": {"vibrations": "calculated", "entropy_of_adsorption_J_per_mol_K_at_250_C_and_1_bar": -292, "desorption": {"log10_prefactor_per_second_at_250_C": 23.1, "arrhenius_activation_energy_eV_at_250_C": {"r²SCAN+rVV10": 1.74, "rev-vdW-DF2": 1.42, "optB88-vdW": 1.83, "HSE06-D3(BJ)": 1.74, "ωB97M-V": 1.91}, "log10_rate_constant_per_second": {"r²SCAN+rVV10": [2.4, 6.3, 9.0, 10.9], "rev-vdW-DF2": [6.2, 9.4, 11.6, 13.2], "optB88-vdW": [1.2, 5.4, 8.2, 10.3], "HSE06-D3(BJ)": [2.3, 6.3, 9.0, 10.9], "ωB97M-V": [0.4, 4.7, 7.7, 9.8], "spread": [5.8, 4.7, 3.9, 3.4]}}, "log10_share_of_sites_taken_if_it_did_not_react": {"r²SCAN+rVV10": [0.0, -2.3, -5.0, -6.9], "rev-vdW-DF2": [-2.1, -5.4, -7.6, -9.2], "optB88-vdW": [0.0, -1.4, -4.2, -6.3], "HSE06-D3(BJ)": [0.0, -2.2, -5.0, -6.9], "ωB97M-V": [0.0, -0.8, -3.6, -5.8], "spread": [2.1, 4.6, 4.0, 3.4]}}, "reactions": [{"equation": "O–H* + Hf(NEtMe)₄ → O–Hf(NEtMe)₃* + HNEtMe", "note": "No barrier was found on the path to its product, so its rate is an upper limit.", "vibrations": "calculated and estimated", "desorption_of_its_by_product": "at once", "log10_chance_that_a_colliding_molecule_reacts_before_it_leaves": {"r²SCAN+rVV10": [0.0, 0.0, 0.0, 0.0], "rev-vdW-DF2": [0.0, 0.0, 0.0, 0.0], "optB88-vdW": [0.0, 0.0, 0.0, 0.0], "HSE06-D3(BJ)": [0.0, 0.0, 0.0, 0.0], "ωB97M-V": [0.0, 0.0, 0.0, 0.0], "spread": [0.0, 0.0, 0.0, 0.0]}, "log10_rate_per_site_per_second_if_it_were_the_only_reaction": {"r²SCAN+rVV10": [4.1, 4.1, 4.0, 4.0], "rev-vdW-DF2": [4.1, 4.1, 4.0, 4.0], "optB88-vdW": [4.1, 4.1, 4.0, 4.0], "HSE06-D3(BJ)": [4.1, 4.1, 4.0, 4.0], "ωB97M-V": [4.1, 4.1, 4.0, 4.0], "spread": [0.0, 0.0, 0.0, 0.0]}}, {"equation": "Hf(NEtMe)₄ → HfC₁₂H₃₂N₄(H)*, with what it took from the face in brackets", "note": "No barrier was found on the path to its product. By r²SCAN+rVV10 at 350 °C its product mostly falls back, so its rate rests on the assumed further step, and would be higher if that is quicker.", "vibrations": "calculated", "log10_rate_per_site_per_second_if_it_were_the_only_reaction": {"r²SCAN+rVV10": [4.1, 3.9, 0.8, -1.7], "rev-vdW-DF2": [4.1, 1.6, -1.5, -3.8], "optB88-vdW": [4.1, 4.0, 2.0, -0.7], "HSE06-D3(BJ)": [4.1, 4.0, 1.1, -1.5], "ωB97M-V": [4.1, 4.0, 1.8, -0.9], "spread": [0.0, 2.4, 3.5, 3.1]}}, {"equation": "Hf(NEtMe)₄ → Hf(NEtMe)₃* + NEtMe*", "note": "By r²SCAN+rVV10 at 150 °C its product mostly falls back, so its rate rests on the assumed further step, and would be higher if that is quicker.", "vibrations": "calculated and estimated", "over_its_transition_state_from_the_bound_molecule": {"log10_prefactor_per_second_at_250_C": 14.5, "log10_rate_constant_per_second": {"r²SCAN+rVV10": [-0.9, 2.1, 4.1, 5.5], "rev-vdW-DF2": [0.8, 3.4, 5.2, 6.5], "optB88-vdW": [1.1, 3.7, 5.4, 6.7], "HSE06-D3(BJ)": [-0.9, 2.0, 4.0, 5.5], "ωB97M-V": [-1.9, 1.3, 3.4, 5.0], "spread": [3.0, 2.4, 2.0, 1.7]}}, "log10_rate_per_site_per_second_if_it_were_the_only_reaction": {"r²SCAN+rVV10": [-4.5, -5.6, -7.6, -9.0], "rev-vdW-DF2": [-4.6, -7.1, -8.8, -10.1], "optB88-vdW": [-2.3, -2.9, -5.3, -7.0], "HSE06-D3(BJ)": [-3.7, -4.9, -7.0, -8.5], "ωB97M-V": [-6.7, -5.9, -7.7, -9.1], "spread": [4.4, 4.2, 3.5, 3.1]}}]}, "run_times": ["placing of the adsorbate's starts, by geometry alone: 16 s on 4 vCPUs (Intel Xeon).", "relaxations with a learned potential, and not DFT, 2 runs (271 atoms): 3 to 103 s each on one shared H100.", "anneals by molecular dynamics, and relaxations with a learned potential, and not DFT, 5 runs (258 to 271 atoms): 48 to 87 s each on one shared H100.", "search for poses with the learned potential PET-MAD-S 1.6.0 and D3 (271 atoms): 7,288 s on 16 vCPUs (AMD EPYC).", "r²SCAN+rVV10 relaxation, with the learned potential PET-MAD choosing the steps, 21 runs (222 to 271 atoms): 76 to 1,133 s each on 16 vCPUs (AMD EPYC, Intel Xeon).", "r²SCAN+rVV10 single point, with a search for lower electronic states, 24 runs (222 to 271 atoms): 118 to 678 s each on 16 vCPUs (AMD EPYC, Intel Xeon).", "r²SCAN+rVV10 relaxation of a molecule in the DFT code, with the learned potential PET-MAD choosing the steps (49 atoms): 53 s on 16 vCPUs (AMD EPYC).", "r²SCAN+rVV10 single point of a molecule in the DFT code, with a search for lower electronic states (49 atoms): 85 s on 16 vCPUs (AMD EPYC).", "search for the step's paths with the learned potential PET-MAD and D3(BJ), 2 runs (271 atoms): 18,079 to 37,406 s each on 16 vCPUs (AMD EPYC).", "first guesses at the step's saddles with the learned potential PET-MAD and D3(BJ), 2 runs (271 atoms): 1,355 to 1,862 s each on 16 vCPUs (AMD EPYC, Intel Xeon).", "searches for saddles and their ends with a learned potential, and not DFT, 6 runs (271 atoms): 44 to 730 s each on one shared H100.", "turning groups about their bonds, with no energies, 2 runs: 5 to 7 s each on 4 vCPUs (AMD EPYC).", "checks of the proposed structures with the learned potential PET-MAD and D3(BJ), 2 runs (271 atoms): 1,759 to 5,002 s each on 8 vCPUs (AMD EPYC).", "r²SCAN+rVV10 search for saddles and their ends in the DFT code, with the learned potential PET-MAD choosing the steps, 4 runs (271 atoms): 669 to 4,457 s each on 16 vCPUs (AMD EPYC).", "r²SCAN+rVV10 relaxation of a molecule in the DFT code, with the learned potential PET-MAD choosing the steps, 2 runs (13 atoms): 48 to 49 s each on 8 vCPUs (AMD EPYC).", "r²SCAN+rVV10 single point of a molecule in the DFT code, with a search for lower electronic states, 2 runs (13 atoms): 34 to 128 s each on 8 vCPUs (AMD EPYC, Intel Xeon).", "rev-vdW-DF2 single point, with a search for lower electronic states, 6 runs (222 to 271 atoms): 118 to 269 s each on 16 vCPUs (AMD EPYC, Intel Xeon).", "optB88-vdW single point, with a search for lower electronic states, 6 runs (222 to 271 atoms): 110 to 219 s each on 16 vCPUs (AMD EPYC).", "HSE06-D3(BJ) single point, with a search for lower electronic states, 5 runs (222 to 271 atoms): 18 to 36 s each on one H200.", "ωB97M-V single point, with a search for lower electronic states, 5 runs (222 to 271 atoms): 64 to 139 s each on one H200.", "rev-vdW-DF2 single point of a molecule in the DFT code, with a search for lower electronic states (49 atoms): 31 s on 16 vCPUs (AMD EPYC).", "optB88-vdW single point of a molecule in the DFT code, with a search for lower electronic states (49 atoms): 30 s on 16 vCPUs (AMD EPYC).", "HSE06-D3(BJ) single point of a molecule in the DFT code, with a search for lower electronic states (49 atoms): 14 s on one H200.", "ωB97M-V single point of a molecule in the DFT code, with a search for lower electronic states (49 atoms): 20 s on one H200.", "rev-vdW-DF2 single point of a molecule in the DFT code, with a search for lower electronic states, 2 runs (13 atoms): 25 to 39 s each on 8 vCPUs (AMD EPYC, Intel Xeon).", "optB88-vdW single point of a molecule in the DFT code, with a search for lower electronic states, 2 runs (13 atoms): 24 to 76 s each on 8 vCPUs (AMD EPYC, Intel Xeon).", "HSE06-D3(BJ) single point of a molecule in the DFT code, with a search for lower electronic states, 2 runs (13 atoms): 31 to 107 s each on 8 vCPUs (AMD EPYC, Intel Xeon).", "ωB97M-V single point of a molecule in the DFT code, with a search for lower electronic states, 2 runs (13 atoms): 75 to 147 s each on 8 vCPUs (AMD EPYC, Intel Xeon).", "rev-vdW-DF2 single points on 2 structures in the DFT code, with a search for lower electronic states, 2 runs (271 atoms): 218 to 391 s each on 16 vCPUs (AMD EPYC).", "optB88-vdW single points on 2 structures in the DFT code, with a search for lower electronic states, 2 runs (271 atoms): 245 to 378 s each on 16 vCPUs (AMD EPYC).", "HSE06-D3(BJ) single points on 2 structures in the DFT code, with a search for lower electronic states, 2 runs (271 atoms): 43 to 50 s each on one H200.", "ωB97M-V single points on 2 structures in the DFT code, with a search for lower electronic states, 2 runs (271 atoms): 134 to 175 s each on one H200.", "rev-vdW-DF2 single points on 3 structures in the DFT code, with a search for lower electronic states (271 atoms): 529 s on 16 vCPUs (AMD EPYC).", "optB88-vdW single points on 3 structures in the DFT code, with a search for lower electronic states (271 atoms): 535 s on 16 vCPUs (AMD EPYC).", "HSE06-D3(BJ) single points on 3 structures in the DFT code, with a search for lower electronic states (271 atoms): 66 s on one H200.", "ωB97M-V single points on 3 structures in the DFT code, with a search for lower electronic states (271 atoms): 287 s on one H200.", "r²SCAN+rVV10 force constants by finite differences in the DFT code, 17 runs (49 to 271 atoms): 458 to 3,735 s each on 16 vCPUs (AMD EPYC, Intel Xeon).", "HSE06-D3(BJ) single point, with a search for lower electronic states (271 atoms): 618 s on 16 vCPUs (AMD EPYC).", "a run of the DFT code that needed more memory (271 atoms): 880 s on 16 vCPUs (AMD EPYC).", "ωB97M-V single point, with a search for lower electronic states (271 atoms): 2,061 s on 32 vCPUs (AMD EPYC)."]}